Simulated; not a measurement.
{"material": "amorphous Zn₅₂Ga₂₉W₁₉ oxide", "family": "amorphous oxide semiconductors", "design": {"base": "Zn", "second": "W", "second_percent": 19, "third": "Ga", "third_percent": 29, "fourth": null, "fourth_percent": 0}, "nominal_atomic_percent": {"Ga": 11.49, "O": 60.4, "W": 7.52, "Zn": 20.59}, "method": "One cell of this glass, which learned potentials quenched from the melt and DFT then relaxed. One cell's values scatter about the glass's. Springs kept the hot anions from pairing. So fast a quench leaves more disorder than a real glass has, and the composition may really crystallise or unmix. VASP then calculated the cells in r²SCAN+rVV10 at one k-point, without spin. A cell counts as relaxed if no force is over 0.15 eV/Å. A learned potential proposes how the ions follow a strain or a field, and directions in which it slides are pinned. That can leave one cell's modulus a fifth too high. The moduli are Voigt's averages, an upper bound. Neighbours are counted within 1.32 times the cation's usual distance to its three nearest anions, and their means are over the cations. The mean bond length averages each kind of bond's median. The formation energy is from the elements' crystals and molecules, whose runs had their own cutoff and k-meshes, with no correction. The electrons' responses are plain r²SCAN's. The spectrum is of independent electrons on a finer mesh, with the empty bands raised by HSE06's shift. Tauc's line is fitted where α is 30,000 to 200,000 per cm, and no gap is given where it ends well below the cells' lowest transitions. The index is at 633 nm, from ε∞ in a finite field, with that spectrum's dispersion.", "check_against_measurements": {"summary": "Against measurements on dense films and bulk glasses of oxides and oxynitrides, this method's mean error, and its root-mean-square error in a change, were: density 1% low and 5% (45 cases); Young's modulus 18% low and 21% (29 cases); index 1% high and 3% (34 cases); dielectric constant κ 3% low and 37% (76 cases); Tauc gap 13% low and 23% (31 cases, and 1 with no value). Over amorphous materials of all sorts, they were 1% high and 2% for 50 bond lengths, and 1% high and 13% for 53 coordination numbers. No formation energy or thermal conductivity was compared.", "properties": {"density": {"bar": "met", "least_change_taken_as_resolved": "12%"}, "Young's modulus": {"bar": "missed, with an error in a change of 21% (23% among films), against a bar of 11% and 64% for predicting no change", "least_change_taken_as_resolved": "26%"}, "refractive index": {"bar": "missed, with an error in a change of 4.1% among films, against a bar of 3.5% and 19% for predicting no change", "least_change_taken_as_resolved": "7%"}, "dielectric constant κ": {"bar": "missed, with an error in a change of 37% (45% among films), against a bar of 15% and 90% for predicting no change", "least_change_taken_as_resolved": "57%"}, "mean bond length": {"bar": "missed, with an error in a change of 2.7% among films, against a bar of 2% and 22% for predicting no change", "least_change_taken_as_resolved": "4%"}, "mean coordination number": {"bar": "missed, with an error in a change of 13% (15% among films), against a bar of 10% and 69% for predicting no change", "least_change_taken_as_resolved": "17%"}}}, "atoms_in_the_cell": {"Ga": 12, "O": 63, "W": 8, "Zn": 21}, "density_g_per_cm3": 5.861, "youngs_modulus_gpa": 78.725, "mean_coordination": 4.585, "mean_bond_length_angstrom": 1.924, "formation_energy_ev_per_atom": -1.906, "bulk_modulus_gpa": 69.07, "shear_modulus_gpa": 30.047, "failures": [], "structure_from_the_learned_potential": {"cubic_cell_side_angstrom": 11.154, "positions_angstrom": {"Ga": [[3.649, 0.336, 0.45], [4.313, 5.801, 3.023], [9.776, 10.977, 1.996], [3.673, 2.263, 3.052], [6.314, 3.769, 2.5], [1.378, 3.138, 8.812], [7.791, 8.765, 1.048], [4.603, 2.979, 8.433], [8.939, 1.039, 5.426], [8.748, 1.743, 8.791], [5.88, 0.466, 9.285], [2.602, 0.309, 8.512]], "O": [[9.805, 10.835, 6.408], [9.537, 9.474, 0.962], [7.696, 0.184, 8.746], [7.661, 5.732, 10.306], [0.036, 6.076, 2.058], [5.957, 1.829, 2.812], [4.925, 9.869, 4.419], [8.228, 4.138, 2.226], [6.929, 5.689, 6.806], [1.344, 10.921, 4.816], [9.0, 2.259, 6.998], [3.417, 1.982, 1.269], [10.152, 0.702, 9.565], [1.184, 10.063, 8.353], [2.203, 4.894, 0.957], [10.356, 5.375, 10.853], [5.55, 4.678, 9.05], [3.832, 0.985, 4.412], [4.282, 1.124, 8.494], [9.19, 2.237, 4.111], [7.547, 9.004, 10.443], [5.432, 0.234, 11.08], [6.663, 9.676, 2.216], [10.888, 4.321, 5.071], [2.291, 0.368, 10.371], [0.137, 4.196, 8.121], [4.875, 6.045, 4.931], [10.242, 8.808, 9.326], [8.661, 5.958, 4.712], [3.332, 10.282, 1.788], [2.775, 8.693, 4.953], [2.306, 3.998, 6.255], [9.323, 10.542, 3.726], [5.458, 7.325, 9.632], [7.275, 0.081, 5.496], [4.449, 3.946, 3.136], [0.867, 3.084, 10.663], [9.995, 8.174, 5.654], [3.107, 3.577, 9.293], [6.089, 5.72, 2.432], [0.544, 8.78, 3.077], [1.957, 2.856, 3.701], [3.766, 7.464, 2.601], [7.163, 8.015, 4.884], [8.515, 7.232, 1.826], [10.916, 3.374, 1.917], [0.287, 0.353, 1.495], [3.273, 10.579, 6.861], [5.534, 9.9, 8.474], [3.007, 8.754, 9.469], [6.153, 3.637, 0.521], [6.845, 3.901, 4.617], [8.53, 3.27, 9.786], [1.01, 6.99, 8.937], [9.488, 6.01, 7.36], [6.29, 2.375, 9.156], [2.229, 5.717, 3.996], [8.507, 0.934, 1.209], [4.942, 3.497, 6.664], [1.342, 1.54, 7.903], [4.441, 7.693, 7.021], [0.97, 8.687, 0.18], [7.85, 8.229, 7.487]], "W": [[4.545, 8.428, 8.628], [0.408, 4.705, 0.947], [6.848, 4.053, 10.091], [3.039, 10.465, 5.124], [5.845, 4.769, 5.791], [1.531, 4.229, 4.745], [8.703, 7.126, 6.181], [0.851, 8.65, 9.541]], "Zn": [[1.441, 9.97, 1.731], [10.679, 5.746, 8.973], [7.395, 6.714, 3.363], [0.465, 1.179, 10.925], [7.409, 7.47, 9.329], [5.79, 0.707, 4.44], [10.075, 3.802, 6.79], [2.915, 3.318, 0.035], [2.013, 7.619, 3.468], [10.514, 7.91, 1.792], [5.147, 8.108, 5.286], [9.076, 10.227, 10.128], [7.559, 9.758, 4.065], [9.193, 2.439, 2.127], [9.015, 4.146, 4.143], [8.611, 5.526, 0.889], [11.013, 0.27, 7.754], [6.616, 0.602, 1.426], [4.722, 9.147, 2.481], [7.962, 10.185, 7.167], [10.856, 9.766, 4.695]]}}, "structure_relaxed_by_dft": {"cubic_cell_side_angstrom": 10.993, "positions_angstrom": {"Ga": [[3.558, 0.395, 0.456], [4.095, 5.584, 2.582], [9.475, 10.886, 2.042], [3.662, 2.199, 3.086], [6.352, 3.576, 2.406], [1.685, 3.274, 7.982], [7.623, 8.603, 1.035], [4.724, 2.881, 8.206], [8.81, 0.953, 5.296], [8.522, 1.712, 8.67], [5.844, 0.315, 9.132], [2.583, 0.278, 8.358]], "O": [[9.669, 10.599, 6.326], [9.33, 9.437, 0.917], [7.664, 0.027, 8.669], [7.57, 5.667, 10.234], [0.726, 6.542, 1.733], [5.769, 1.734, 2.787], [4.856, 9.669, 4.382], [8.229, 3.953, 2.072], [6.664, 5.478, 6.36], [1.273, 10.794, 4.887], [8.82, 2.174, 6.876], [3.408, 2.047, 1.28], [10.048, 0.791, 9.413], [1.085, 9.956, 8.229], [2.696, 4.845, 1.283], [10.358, 5.371, 10.949], [5.62, 4.533, 8.789], [3.745, 0.948, 4.495], [4.301, 1.054, 8.329], [9.242, 2.088, 3.962], [7.339, 8.85, 10.289], [5.314, 0.159, 10.903], [6.496, 9.53, 2.178], [10.646, 4.148, 5.197], [2.223, 0.569, 10.194], [0.051, 3.919, 8.29], [4.67, 5.993, 4.644], [10.012, 8.595, 9.196], [8.571, 5.792, 4.537], [3.191, 10.291, 1.886], [2.658, 8.513, 4.741], [2.199, 4.074, 6.318], [9.037, 10.345, 3.734], [5.254, 7.104, 9.489], [7.125, 0.069, 5.516], [4.403, 3.871, 3.479], [0.993, 3.297, 10.961], [9.815, 7.927, 5.651], [3.165, 3.513, 9.041], [5.961, 5.477, 2.208], [0.427, 8.88, 3.057], [1.912, 2.714, 3.78], [3.673, 7.344, 2.373], [7.007, 7.775, 4.801], [8.447, 7.136, 1.85], [10.949, 3.967, 2.433], [0.076, 0.75, 1.566], [3.258, 10.192, 6.847], [5.513, 9.626, 8.244], [2.941, 8.757, 9.391], [5.986, 3.432, 0.451], [6.831, 3.686, 4.375], [8.532, 3.262, 9.723], [1.07, 6.849, 9.01], [9.226, 5.749, 7.339], [6.436, 2.24, 8.93], [1.929, 5.638, 3.982], [8.332, 1.06, 1.166], [4.796, 3.304, 6.389], [1.459, 1.512, 7.527], [4.162, 7.43, 6.912], [0.904, 8.95, 0.188], [7.625, 7.976, 7.354]], "W": [[4.393, 8.247, 8.465], [0.78, 4.803, 1.095], [6.842, 3.981, 9.967], [2.955, 10.252, 5.097], [5.562, 4.551, 5.338], [1.393, 4.128, 4.727], [8.483, 6.866, 6.065], [0.798, 8.576, 9.437]], "Zn": [[1.28, 10.188, 1.865], [10.576, 5.59, 9.018], [7.183, 6.527, 3.25], [0.441, 1.378, 10.691], [7.218, 7.328, 9.189], [5.669, 0.699, 4.5], [9.734, 3.829, 6.918], [3.057, 3.346, 10.937], [1.884, 7.527, 3.159], [10.384, 7.938, 1.683], [4.912, 7.857, 5.163], [8.949, 10.088, 9.991], [7.269, 9.558, 4.063], [9.515, 2.432, 2.005], [8.902, 3.964, 4.068], [8.631, 5.438, 0.912], [10.847, 0.405, 7.586], [6.502, 0.568, 1.393], [4.568, 9.021, 2.424], [7.848, 9.905, 7.065], [10.616, 9.575, 4.744]]}}, "run_times": ["melt and quench on the learned potential PET-MAD-S 1.6 (with VASP's single points, to correct its pressure), 6 runs (98 to 104 atoms): 2,823 to 4,070 s each on 16 vCPUs (AMD EPYC).", "r²SCAN+rVV10 relaxation in VASP, 6 runs (98 to 104 atoms): 2,291 to 4,010 s each on 16 vCPUs (AMD EPYC, Intel Xeon).", "r²SCAN response to a field in VASP, 4 runs (99 to 104 atoms): 1,726 to 3,498 s each on 16 vCPUs (AMD EPYC, Intel Xeon).", "r²SCAN+rVV10 force constants in VASP, 4 runs (99 to 104 atoms): 1,124 to 1,936 s each on 16 vCPUs (AMD EPYC, Intel Xeon).", "r²SCAN+rVV10 elastic constants in VASP, 6 runs (98 to 104 atoms): 2,635 to 4,521 s each on 16 vCPUs (AMD EPYC).", "HSE06 levels in VASP, 4 runs (99 to 104 atoms): 318 to 467 s each on 16 vCPUs (AMD EPYC).", "r²SCAN optical spectrum in VASP, 4 runs (99 to 104 atoms): 2,163 to 3,072 s each on 16 vCPUs (AMD EPYC)."]}